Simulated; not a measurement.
{"formula": "K2Dy4Cu4S9", "space_group": "C2/m", "property": "band gap", "method": {"name": "HSE06, without phonons or spin–orbit coupling", "program": "our DFT code", "known_error": "In our tests on 80 compounds of Cu or Ag, HSE06 missed the measured gap by 0.35 eV on average, and was usually too narrow."}, "notes": ["Real 4f levels can lie within the gap, and absorb light below it.", "Coordinates of k are in the reciprocal axes of the conventional cell.", "The remaining notes are on the crystal's structure and ground state.", "Dy is calculated as trivalent, with its 4f electrons held in the core, so their moment and levels are left out. Its PAW file is pslibrary's, regenerated with an added f projector that was set by agreement with VASP."], "structure": {"cell": {"a": 13.679, "b": 3.932, "c": 15.844, "beta": 109.64}, "sites": [["K", "4i", 0.0283, 0, 0.7688], ["Dy", "4i", 0.2339, 0, 0.6047], ["Dy", "4i", 0.3452, 0, 0.9458], ["Cu", "4i", 0.246, 0, 0.2285], ["Cu", "4i", 0.4312, 0, 0.5389], ["S", "2a", 0, 0, 0], ["S", "4i", 0.1366, 0, 0.4248], ["S", "4i", 0.3003, 0, 0.1038], ["S", "4i", 0.349, 0, 0.7785], ["S", "4i", 0.3906, 0, 0.3733]], "relaxed_in": "r²SCAN", "starting_structure": "a measured one from the Crystallography Open Database"}, "values": {"band_gap_eV": 1.78, "gap_type": "indirect", "valence_top_at": "Γ", "conduction_bottom_at": "zone-boundary point k = (1, 0, 0)", "least_direct_gap_eV": 1.99, "least_direct_gap_at": "zone-boundary point k = (1, 0, 0)"}, "ground_state": {"method": "r²SCAN", "program": "our DFT code", "energy_above_hull_meV_per_atom": 2, "band_gap_eV": 1.04, "magnetic_order_without_4f_moments": "none"}, "run_times": {"this_property": ["Our DFT code, HSE06 single point with band energies (19 atoms, 48 k-points, bands at 3 k-points): 72 min on 32 vCPUs (AMD EPYC)."]}}